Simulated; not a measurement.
{"formula": "Ti9O17", "space_group": "P-1", "property": "vacancy", "of": {"defect": "O vacancy", "site": ["O", "2i", 0.1294, 0.2881, 0.0368], "charge": 0}, "method": {"name": "r²SCAN+U (U = 1.4 eV on Ti) supercell, relaxed in a fixed cell", "program": "dft", "known_error": ""}, "notes": ["It is in an antiferromagnetic supercell of 156 atoms that repeats every 10.3 Å.", "With a U, the energy of elemental O has a shift that is fitted to measured formation enthalpies.", "In the compound the chemical potential of O is at most its element's, and wherever it is lower, the vacancy costs less by as much.", "Only the neutral defect was calculated, though in a crystal with a gap a charged one may cost less.", "An element's sites are numbered in the order in which the structure lists them.", "The remaining notes are on the crystal's structure and ground state.", "r²SCAN+U can choose the wrong magnetic order, or give one to a crystal that really has none.", "A U can give moments to a compound with one d electron that really has none, as it does the metal SrVO₃, and VO₂, whose ions really pair."], "structure": {"cell": {"a": 5.552, "b": 7.138, "c": 14.78, "alpha": 96.51, "beta": 90.69, "gamma": 108.36}, "sites": [["Ti", "1a", 0, 0, 0], ["Ti", "1c", 0, 0.5, 0], ["Ti", "2i", 0.1576, 0.399, 0.7749], ["Ti", "2i", 0.1652, 0.9017, 0.7738], ["Ti", "2i", 0.252, 0.4093, 0.3385], ["Ti", "2i", 0.2609, 0.9103, 0.3436], ["Ti", "2i", 0.2964, 0.3107, 0.5418], ["Ti", "2i", 0.3032, 0.8104, 0.5451], ["Ti", "2i", 0.4192, 0.8027, 0.1174], ["Ti", "2i", 0.4274, 0.3, 0.1101], ["O", "2i", 0.0384, 0.8224, 0.4543], ["O", "2i", 0.0416, 0.1144, 0.7281], ["O", "2i", 0.0503, 0.6304, 0.1252], ["O", "2i", 0.0944, 0.7578, 0.6432], ["O", "2i", 0.1294, 0.2881, 0.0368], ["O", "2i", 0.1412, 0.6156, 0.3065], ["O", "2i", 0.1985, 0.2629, 0.2241], ["O", "2i", 0.2111, 0.0278, 0.8933], ["O", "2i", 0.2851, 0.686, 0.8049], ["O", "2i", 0.2948, 0.0157, 0.0788], ["O", "2i", 0.2924, 0.5317, 0.4772], ["O", "2i", 0.3481, 0.1882, 0.4051], ["O", "2i", 0.351, 0.6625, 0.987], ["O", "2i", 0.384, 0.449, 0.658], ["O", "2i", 0.4663, 0.1131, 0.5694], ["O", "2i", 0.4576, 0.413, 0.8439], ["O", "2i", 0.4885, 0.9487, 0.2495]], "relaxed_in": "r²SCAN+U (U = 1.4 eV on Ti)", "starting_structure": "a measured one from the Crystallography Open Database"}, "values": {"formation_energy_with_its_atom_put_in_its_element_eV": 5.26, "element_as": "O₂'s fitted energy", "change_of_net_moment_muB": 0.0}, "ground_state": {"method": "r²SCAN+U", "program": "dft", "energy_above_hull_meV_per_atom": 5, "magnetic_order": "antiferromagnetic"}, "notes_on_the_results": {"notes": ["Of the sites that DFT relaxed, the cheapest is O5.", "Relaxing moves the nearest atoms: 3 Ti by 0.32 Å outwards.", "The crystal's gap in r²SCAN+U is 0.61 eV, and the vacancy leaves no level deep in it, and no free electrons or holes. Its filled levels lie in the valence band or near it, so any electrons that it frees lie that low, which doesn't rule out a deep donor.", "Taken as a simple anion's, the vacancy frees two electrons. A U can hold them on single atoms, so relaxations were started with them on chosen atoms, and with none chosen. In the lowest, they go mainly to 2 Ti at 4.6 Å from the empty site. The moment within those atoms' spheres is 0.5 μB, against 0.0 in the crystal. Of the three starts, one ended in that state. The start on 1 Ti at 1.9 Å and 1 Ti at 3.6 Å ended with them on 1 Ti at 4.6 Å and 1 Ti at 5.9 Å, 0.06 eV higher, and with a net moment of 2.0 μB in the cell against the lowest's 0.0. The start with none chosen ended with them on 1 Ti at 4.6 Å and 1 Ti at 6.8 Å, at about the same energy. Other placements may be lower.", "A learned potential (PET-OMat) gave DFT its first guesses, and found no other low minimum by pushing the atoms around this vacancy. Also relaxed: O10, 0.09 eV higher (its largest move is Ti's 0.33 Å); O3, 0.13 eV higher (its largest move is Ti's 0.42 Å); O9, 0.14 eV higher (its largest move is Ti's 0.34 Å and its highest filled level lies about 0.2 eV above the valence band); O13, 0.15 eV higher; O16, 0.31 eV higher; O8, 0.37 eV higher; O17, 0.41 eV higher; O7, 0.43 eV higher; O6, 0.47 eV higher; O2, 0.60 eV higher; O11, 0.62 eV higher. Further sites were relaxed only with that potential, which puts O15, O14, O12 and 2 more higher, though it can misrank them."]}, "run_times": {"this_property": ["Choice of a supercell: 1 s on 16 vCPUs (Intel Xeon).", "The learned potential PET-OMat, relaxations of a supercell with a vacancy (155 atoms, 17 defect positions): 3.1 min on 16 vCPUs (Intel Xeon).", "r²SCAN+U relaxation in a fixed cell, 50 runs (8 k-points, spin-polarised): from 7.5 min (155 atoms, 8 steps) to 69 min (155 atoms, 19 steps) on 16 vCPUs, summing to 23 h.", "r²SCAN+U single point, 10 runs (spin-polarised): from 53 s (52 atoms, 24 k-points) to 16 min (155 atoms, 30 k-points) on 16 vCPUs (AMD EPYC), summing to 2.0 h.", "r²SCAN+U single point, 2 runs (155 atoms, 30 k-points, spin-polarised): 8.3 to 8.7 min each on 32 vCPUs (AMD EPYC).", "Together these used 415 vCPU-hours.", "Its runs, timed or not, include those on the perfect crystal, but not any shared ones behind its element's energy."]}}